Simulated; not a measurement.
{"formula": "SrZnO2", "space_group": "Pna2_1", "property": "relaxed structure and formation energy", "method": {"name": "r²SCAN", "program": "dft", "known_error": "On oxides and halides in our tests, it missed measured formation enthalpies by 0.07 eV per atom and volumes by 1% on average. Its competing phases and elements may have used any of our builds. Put on one zero, their energies agreed within 0.13 meV per atom in nine of ten, but about one magnetic run in fifty ended in another state."}, "notes": ["A learned potential took the relaxation's first steps, and DFT finished it. No distortion of lower symmetry was looked for, except any that an order of spins or orbitals brings, so the crystal may be unstable against one.", "The hull is built from a list of measured and predicted phases of these elements, in the same method. Most of those were relaxed by a learned potential and then loosely by DFT, which in a few left the potential's cell as it was.", "A label such as O1 counts that element's sites, in the structure's order.", "The formation energy is relative to fcc Sr (ferromagnetic in r²SCAN, unlike the real metal; the moments lower that metal by about 8 meV per Sr atom), hcp Zn and O₂ molecules.", "The gap of an oxide of Zn, Cd, In or tetravalent Sn in r²SCAN is often half the real one."], "values": {"formation_energy_eV_per_atom": -2.236, "energy_above_hull_meV_per_atom": 87, "cohesive_energy_eV_per_atom": 4.47, "band_gap_eV": 2.5, "gap_is_direct": true, "least_direct_gap_eV": 2.5, "density_g_per_cm3": 4.9, "volume_Å3_per_atom": 15.69, "magnetic_order": "none", "dimensions_of_bonding": 3, "is_polar": true, "nearest_neighbours_Å": {"Zn–O": 1.95, "Sr–O": 2.36}, "neighbours": {"Sr": "5 O (4 at 2.36 to 2.47 and 1 at 3.10 Å) [distorted SrO₅ trigonal bipyramid; 1 more O at 3.52 Å]", "Zn": "4 O at 1.95 to 2.01 Å [ZnO₄ tetrahedron, angles 100 to 119°]", "O1": "2 Zn at 1.95 and 1.97 Å (125° apart) and 2 Sr at 2.36 and 2.39 Å", "O2": "2 Zn at 2.00 and 2.01 Å (126° apart) and 3 Sr (1 at 2.45, 1 at 2.47 and 1 at 3.10 Å)"}, "shortest_distances_of_other_pairs_Å": {"Sr–Zn": 3.3, "Zn–Zn": 3.48, "Sr–Sr": 3.59}, "lowest_mixture_of_other_formulas": [{"formula": "Sr2ZnO3", "space_group": "Pnma", "share_of_atoms": 0.75, "formation_energy_eV_per_atom": -2.535, "structure_is_by_analogy": true}, {"formula": "ZnO", "space_group": "P6_3mc", "share_of_atoms": 0.25, "formation_energy_eV_per_atom": -1.636, "structure_is_from": "the Materials Project"}], "energy_above_that_mixture_meV_per_atom": 74}, "measured": ["Measured on SrZnO2 (Pnma): band gap 3.95 eV (nanostructure, optical absorption edge).", "Measured on SrZnO2 (Pnma): volume 13.90 Å³/atom (diffraction)."], "structure": {"cell": {"a": 6.274, "b": 7.218, "c": 5.542}, "sites": [["Sr", "4a", 0.1265, 0.1138, 0], ["Zn", "4a", 0.0728, 0.6309, 0.013], ["O", "4a", 0.0185, 0.5996, 0.3608], ["O", "4a", 0.1132, 0.1506, 0.4434]], "relaxed_in": "r²SCAN", "before_relaxation": {"source": "a calculated one from the Alexandria database", "space_group": "Pna2_1", "cell": {"a": 6.349, "b": 7.319, "c": 5.628}, "sites": [["Sr", "4a", 0.1225, 0.1158, 0], ["Zn", "4a", 0.0726, 0.6302, 0.0122], ["O", "4a", 0.0241, 0.6006, 0.3619], ["O", "4a", 0.1112, 0.1488, 0.4395]]}}, "notes_on_the_results": {"notes": ["Through its 5 O, Sr shares edges with 2 Sr and 2 Zn, and corners with 4 Sr (Sr–O–Sr 102 to 168°) and 6 Zn. Through its 4 O, Zn shares edges with 2 Sr, and corners with 6 Sr and 4 Zn (Zn–O–Zn 125 to 126°).", "The crystal lies 87 meV per atom above another structure of this formula, a measured one (COD 1540012) in space group Pnma. That structure has a formation energy of −2.323 eV per atom and 13.7 Å³ per atom, and is listed with 16 atoms in its primitive cell. On its own mesh of k-points, that structure's gap is 2.8 eV in r²SCAN.", "No moments survive from a start with parallel spins.", "The band gap is direct, at Γ."]}, "run_times": {"relaxation_and_ground_state": ["The learned potential PET-MAD, first guess at the structure, which DFT may not use (16 atoms): 13 s on 4 vCPUs (AMD EPYC).", "r²SCAN single point, 2 runs (16 atoms): 29 s (160 k-points) and 36 s (32 k-points, spin-polarised) on 4 vCPUs (AMD EPYC).", "r²SCAN relaxation (16 atoms, 32 k-points, 5 steps): 21 s on 4 vCPUs (AMD EPYC).", "r²SCAN single point with band energies (16 atoms, 36 k-points, bands at 72 k-points): 19 s on 16 vCPUs (AMD EPYC).", "r²SCAN single point with band energies (16 atoms, 36 k-points, bands at 4 k-points): 14 s on 4 vCPUs (AMD EPYC).", "Together these used 13 vCPU-minutes."]}}